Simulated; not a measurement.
{"formula": "RuIr5", "space_group": "Cmmm", "property": "electric field gradients and quadrupole couplings", "method": {"name": "r²SCAN", "program": "dft", "known_error": "These runs use's own PAW data, which differ from the ground state's."}, "notes": ["The gradients are for atoms at rest. Vzz is the tensor's principal value of largest size. A coupling is the size of eQVzz/h, for the isotope's tabulated quadrupole moment Q (Stone, IAEA, INDC(NDS)-0833, 2021). A site's number counts its element's sites in the structure's order.", "Spin–orbit coupling is left out, which can move the gradients at and beside Ir. In our tests it moved some heavy elements' by next to nothing, and Bi's in Bi₂Se₃ by over half."], "caution": "Some of these results are doubtful; see the notes after them.", "values": {"sites": {"Ru": {"Vzz_1e21_V_per_m2": -0.73, "asymmetry": 0.4, "isotope": "101Ru", "quadrupole_coupling_size_MHz": 8.14, "highest_NQR_line_MHz": 2.37}, "Ir1": {"Vzz_1e21_V_per_m2": -0.89, "asymmetry": 0.74, "Vzz_axis": "along b", "isotope": "191Ir", "quadrupole_coupling_size_MHz": 17.6, "highest_NQR_line_MHz": 9.57}, "Ir2": {"Vzz_1e21_V_per_m2": 0.91, "asymmetry": 0.45, "Vzz_axis": "along b", "isotope": "191Ir", "quadrupole_coupling_size_MHz": 17.9, "highest_NQR_line_MHz": 9.24}, "Ir3": {"Vzz_1e21_V_per_m2": 0.71, "asymmetry": 0.03, "Vzz_axis": "along b", "isotope": "191Ir", "quadrupole_coupling_size_MHz": 14.0, "highest_NQR_line_MHz": 7.0}}}, "structure": {"cell": {"a": 3.831, "b": 11.502, "c": 3.832}, "sites": [["Ru", "2a", 0, 0, 0], ["Ir", "2c", 0.5, 0, 0.5], ["Ir", "4i", 0, 0.3355, 0], ["Ir", "4j", 0, 0.166, 0.5]], "relaxed_in": "r²SCAN", "starting_structure": "a calculated one from the Alexandria database"}, "ground_state": {"method": "r²SCAN", "program": "dft", "energy_above_hull_meV_per_atom": 0, "magnetic_order": "none"}, "notes_on_the_results": {"notes": ["At Ir1, a coarser mesh of k-points changes the gradient by 17%.", "At Ir2, a coarser mesh of k-points changes the gradient by 22%.", "At Ir3, a coarser mesh of k-points changes the gradient by 24%.", "By Löwdin's projections in the DFT code, Ir1's d orbitals hold 7.82 electrons, and dxy + dx²−y² − (dxz + dyz)/2 − dz² is +0.01, with z along the axis of Vzz; Ir2's d orbitals hold 7.85 electrons, and dxy + dx²−y² − (dxz + dyz)/2 − dz² is 0.00, with z along the axis of Vzz; Ir3's d orbitals hold 7.84 electrons, and dxy + dx²−y² − (dxz + dyz)/2 − dz² is 0.00, with z along the axis of Vzz. These counts move charge from anions to cations, so they compare only between sites with like neighbours, and to about 0.03 electron. A positive imbalance makes Vzz more positive, but uneven p orbitals, which aren't counted, often outweigh it.", "The gradient at Ir1, Ir2 and Ir3 is less sure than the known error says.", "At Ru, a coarser mesh of k-points may change the gradient by up to a quarter, or by 0.04 × 10²¹ V/m² where it is small."]}, "run_times": {"this_property": ["r²SCAN single point with electric field gradients (6 atoms, 4,500 k-points): 59 s on 4 vCPUs (Intel Xeon).", "r²SCAN single point with electric field gradients on a coarser k-mesh as a check (6 atoms, 2,112 k-points): 63 s on 4 vCPUs (Intel Xeon).", "r²SCAN single point (6 atoms, 972 k-points): 21 s on 4 vCPUs (AMD EPYC).", "Together these used 9.5 vCPU-minutes."]}}